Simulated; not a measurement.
{"material": "InP₃ on 3C-SiC(110)", "family": "contacts to silicon carbide", "design": {"semiconductor": "3C-SiC", "face": "(110)", "contact": "InP3"}, "name": "InP₃ on 3C-SiC(110)", "semiconductor": "3C-SiC", "semiconductor_face": "(110)", "contact": "InP3", "contact_structure": "relaxed from COD 1536650", "contact_space_group": "R-3m", "spin": "none, so any magnetic order is left out", "terminating_element": null, "segregated_element": null, "method": "Periodic cells of alternating semiconductor and contact, each with two interfaces and its own orientation of the contact, which takes the strain. The learned potential PET-MAD chose each cell's endings and arrangement. Our DFT code then relaxed all but the semiconductor's middle in r²SCAN (PAW, 480 eV). A barrier joins r²SCAN's Fermi level to the bulk's HSE06 band edges through the electrostatic potential in that middle, with spin–orbit coupling in the valence edge. It and the interface energy are means of the cell's two interfaces. The interface energy is against the bulk semiconductor and the strained contact, whose strain energy is the learned potential's, at the chemical potentials given, which are in the middle of any range that is left free, and against the pure element for any added atoms. That with no reservoir has each cell at the potentials that favour it least, of those that the two crystals allow. A relaxation has settled once its forces are under 0.12 eV/Å and the next step promises under 0.03 eV, or once they are under 0.35 eV/Å and two steps have gained under 0.03 eV.", "check_against_measurements": {"summary": "This method failed its comparison with measurements on such contacts. Against 8 published barriers of cleanly laid or reacted contacts on bare 6H-SiC, it was 0.39 eV off (root mean square), and 0.18 eV too high on average. Seven more, on oxygen-covered 3C-SiC, were 0.71 eV too low. Over all 15, the difference between two contacts was 0.51 eV off, which is worse than the 0.41 eV of predicting none, and had the right sign in only 12 of 23 pairs that differ by 0.2 eV or more. Most compounds, and interface energies, are unchecked. The calculated gaps are 0.11 to 0.14 eV under the measured ones in Hara's thesis (Kyoto University). So these values are this method's, and aren't known to be a real contact's.", "properties": {}}, "notes": ["with one cell, the barrier is that of the arrangement found, and another search could give a different one", "every interface is clean and at 0 K; the search lets the outer 3 to 4 Å of each crystal mix, which for a reactive metal can take up most or all of the contact, as that may be only 11 Å thick", "the search is short and can miss the lowest arrangement, and the barriers have no image lowering or band bending", "the k-mesh is shifted to leave out the zone's centre, so states at a band's very edge aren't sampled; a negative barrier means that the Fermi level lies in the band, and its size is rough", "VASP supplied the band edges' small steps from the k-mesh to the true extrema, and the spin–orbit shift"], "caution": "Some of these results are doubtful; see the notes after them.", "electron_barrier_eV": -0.14, "hole_barrier_eV": 2.36, "hse06_band_gap_eV": 2.22, "interface_energy_J_per_m2": 2.07, "interface_energy_with_no_reservoir_J_per_m2": 2.22, "values_are": "means over the cells", "cells_without_a_result": 0, "barrier_standard_error_eV": 0.27, "barrier_standard_error_is": "from the 0.27 eV by which such a contact's cells usually scatter", "chemical_potentials_against_the_elements_eV": {"Si": -0.36, "C": -0.36, "In": -0.29, "P": -0.1}, "cells": [{"contact_face": "(01-12)", "contact_strains_percent": [0.7, -2.6], "area_angstrom2": 40.2, "formula": "C39In8P20Si40", "electron_barrier_eV": -0.14, "hole_barrier_eV": 2.36, "interface_energy_J_per_m2": 2.07, "rough_electron_barriers_at_the_semiconductors_upper_and_lower_faces_from_the_field_in_its_middle_eV": [-0.32, 0.04], "k_mesh": [6, 4, 1], "largest_force_eV_per_angstrom": 0.056, "relaxation_settled": true, "thickest_mixed_layer_angstrom": 0.0, "contact_atoms": 28, "contact_atoms_over_3.6_angstrom_from_the_semiconductors": 17, "structure_from_the_learned_potential": {"lattice_angstrom": [[3.079, 4.354, 0.0], [-6.157, 4.354, 0.0], [-3.597, -0.346, 35.021]], "species": ["P", "In", "In", "P", "P", "P", "P", "Si", "C", "Si", "C", "C", "Si", "Si", "Si", "C", "Si", "C", "Si", "C", "C", "C", "C", "Si", "Si", "Si", "Si", "C", "Si", "C", "Si", "C", "Si", "C", "Si", "C", "Si", "C", "Si", "C", "Si", "C", "Si", "C", "Si", "C", "Si", "C", "Si", "C", "Si", "C", "Si", "C", "Si", "C", "Si", "C", "Si", "C", "Si", "C", "Si", "C", "Si", "C", "Si", "C", "Si", "C", "Si", "C", "Si", "C", "Si", "C", "C", "Si", "Si", "C", "Si", "Si", "C", "C", "Si", "C", "P", "P", "P", "P", "In", "In", "In", "P", "P", "P", "P", "P", "P", "In", "In", "In", "P", "P", "P", "P", "P"], "cartesian_positions_angstrom": [[-3.153, 8.029, -14.259], [-0.808, 4.767, -14.32], [-4.494, 5.688, -13.85], [-3.211, 3.262, -11.942], [0.094, 3.355, -11.964], [-1.505, 1.825, -11.76], [-1.706, 6.091, -11.715], [-4.038, 6.748, -11.371], [-4.594, 5.449, -10.042], [3.031, 4.33, -10.038], [-1.537, 1.137, -10.026], [-1.564, 5.394, -10.003], [-3.116, 4.323, -9.95], [0.011, 4.386, -9.976], [-4.616, 6.522, -8.463], [-3.075, 7.625, -8.472], [-1.556, 6.525, -8.467], [-3.09, 3.234, -8.459], [-1.53, 2.193, -8.47], [0.012, 3.267, -8.48], [-4.617, 5.439, -6.93], [-1.544, 5.432, -6.942], [-1.535, 1.092, -6.946], [0.002, 0.005, -6.921], [-3.084, 4.348, -6.915], [0.005, 4.358, -6.923], [-1.542, 6.527, -5.385], [-3.08, 3.26, -5.392], [-4.616, 6.531, -5.382], [-3.078, 7.619, -5.394], [-1.538, 2.177, -5.385], [0.002, 3.266, -5.396], [-3.079, 4.354, -3.848], [-1.539, 5.442, -3.848], [-6.157, 4.354, -3.848], [-4.618, 5.442, -3.848], [0.0, 4.354, -3.848], [-1.539, 1.088, -3.848], [-1.539, 6.531, -2.309], [-3.079, 3.265, -2.309], [-4.618, 6.531, -2.309], [-3.079, 7.619, -2.309], [-1.539, 2.177, -2.309], [0.0, 3.265, -2.309], [-3.079, 4.354, -0.77], [-1.539, 5.442, -0.77], [-6.157, 4.354, -0.77], [-4.618, 5.442, -0.77], [0.0, 4.354, -0.77], [-1.539, 1.088, -0.77], [-1.539, 6.531, 0.77], [-3.079, 3.265, 0.77], [-4.618, 6.531, 0.77], [-3.079, 7.619, 0.77], [-1.539, 2.177, 0.77], [0.0, 3.265, 0.77], [-3.079, 4.354, 2.309], [-1.539, 5.442, 2.309], [-6.157, 4.354, 2.309], [-4.618, 5.442, 2.309], [0.0, 4.354, 2.309], [-1.539, 1.088, 2.309], [-1.539, 6.531, 3.848], [-3.079, 3.265, 3.848], [-4.618, 6.531, 3.848], [-3.079, 7.619, 3.848], [-1.539, 2.177, 3.848], [0.0, 3.265, 3.848], [-3.077, 4.348, 5.399], [-1.537, 5.441, 5.417], [-6.158, 4.351, 5.372], [-4.615, 5.426, 5.372], [-0.004, 4.359, 5.369], [-1.547, 1.093, 5.406], [1.533, 2.187, 6.856], [-0.011, 3.252, 6.882], [-3.062, 7.583, 6.913], [-1.52, 6.51, 6.972], [-1.551, 2.179, 6.97], [-3.096, 3.282, 7.001], [-0.016, 0.027, 8.365], [0.126, 4.282, 8.414], [-4.679, 5.518, 8.425], [-1.527, 1.06, 8.454], [-3.124, 4.416, 8.519], [-1.49, 5.371, 8.559], [1.039, 2.416, 9.759], [-1.589, 6.131, 10.267], [-3.198, 7.658, 10.345], [-3.22, 3.443, 10.56], [-1.324, 1.65, 10.74], [-4.082, 4.731, 12.966], [0.038, 4.394, 12.668], [-2.571, 6.978, 13.452], [-1.169, 5.916, 14.779], [-3.944, 7.974, 14.858], [-5.206, 6.291, 15.424], [-2.43, 4.182, 15.262], [-3.861, 5.106, 16.706], [-1.201, 2.011, 13.83], [-0.81, 3.022, 17.242], [-2.288, 7.335, 17.168], [0.772, 5.272, 17.621], [2.15, 4.117, 18.954], [-0.689, 6.178, 19.066], [-1.937, 4.391, 19.391], [0.84, 2.399, 19.375]]}, "structure_relaxed_in_r2scan": {"lattice_angstrom": [[3.079, 4.354, 0.0], [-6.157, 4.354, 0.0], [-3.531, -0.499, 35.399]], "species": ["P", "In", "In", "P", "P", "P", "P", "Si", "C", "Si", "C", "C", "Si", "Si", "Si", "C", "Si", "C", "Si", "C", "C", "C", "C", "Si", "Si", "Si", "Si", "C", "Si", "C", "Si", "C", "Si", "C", "Si", "C", "Si", "C", "Si", "C", "Si", "C", "Si", "C", "Si", "C", "Si", "C", "Si", "C", "Si", "C", "Si", "C", "Si", "C", "Si", "C", "Si", "C", "Si", "C", "Si", "C", "Si", "C", "Si", "C", "Si", "C", "Si", "C", "Si", "C", "Si", "C", "C", "Si", "Si", "C", "Si", "Si", "C", "C", "Si", "C", "P", "P", "P", "P", "In", "In", "In", "P", "P", "P", "P", "P", "P", "In", "In", "In", "P", "P", "P", "P", "P"], "cartesian_positions_angstrom": [[-3.098, 8.108, -14.589], [-0.852, 4.826, -14.473], [-4.278, 5.676, -13.965], [-3.178, 3.253, -11.94], [0.079, 3.367, -11.974], [-1.484, 1.819, -11.745], [-1.678, 6.104, -11.701], [-4.062, 6.716, -11.429], [-4.598, 5.433, -10.047], [3.009, 4.3, -10.064], [-1.544, 1.133, -10.005], [-1.56, 5.4, -9.975], [-3.103, 4.326, -9.957], [0.006, 4.379, -9.981], [-4.622, 6.511, -8.479], [-3.082, 7.617, -8.462], [-1.556, 6.527, -8.464], [-3.09, 3.241, -8.446], [-1.532, 2.195, -8.472], [0.013, 3.265, -8.466], [-4.62, 5.438, -6.926], [-1.545, 5.433, -6.927], [-1.536, 1.091, -6.935], [-0.001, -0.002, -6.928], [-3.086, 4.349, -6.919], [0.004, 4.357, -6.928], [-1.542, 6.528, -5.389], [-3.08, 3.261, -5.383], [-4.619, 6.53, -5.39], [-3.08, 7.618, -5.385], [-1.538, 2.177, -5.391], [0.001, 3.266, -5.388], [-3.079, 4.354, -3.848], [-1.539, 5.442, -3.848], [-6.157, 4.354, -3.848], [-4.618, 5.442, -3.848], [0.0, 4.354, -3.848], [-1.539, 1.088, -3.848], [-1.539, 6.531, -2.309], [-3.079, 3.265, -2.309], [-4.618, 6.531, -2.309], [-3.079, 7.619, -2.309], [-1.539, 2.177, -2.309], [0.0, 3.265, -2.309], [-3.079, 4.354, -0.77], [-1.539, 5.442, -0.77], [-6.157, 4.354, -0.77], [-4.618, 5.442, -0.77], [0.0, 4.354, -0.77], [-1.539, 1.088, -0.77], [-1.539, 6.531, 0.77], [-3.079, 3.265, 0.77], [-4.618, 6.531, 0.77], [-3.079, 7.619, 0.77], [-1.539, 2.177, 0.77], [0.0, 3.265, 0.77], [-3.079, 4.354, 2.309], [-1.539, 5.442, 2.309], [-6.157, 4.354, 2.309], [-4.618, 5.442, 2.309], [0.0, 4.354, 2.309], [-1.539, 1.088, 2.309], [-1.539, 6.531, 3.848], [-3.079, 3.265, 3.848], [-4.618, 6.531, 3.848], [-3.079, 7.619, 3.848], [-1.539, 2.177, 3.848], [0.0, 3.265, 3.848], [-3.081, 4.352, 5.402], [-1.54, 5.444, 5.408], [-6.16, 4.355, 5.379], [-4.617, 5.433, 5.369], [-0.006, 4.362, 5.369], [-1.548, 1.098, 5.397], [1.525, 2.194, 6.862], [-0.017, 3.259, 6.871], [-3.066, 7.592, 6.916], [-1.525, 6.514, 6.97], [-1.556, 2.186, 6.966], [-3.101, 3.291, 6.99], [-0.032, 0.031, 8.391], [0.111, 4.291, 8.413], [-4.686, 5.525, 8.426], [-1.537, 1.066, 8.434], [-3.129, 4.413, 8.53], [-1.501, 5.379, 8.551], [1.02, 2.415, 9.755], [-1.586, 6.145, 10.262], [-3.225, 7.677, 10.388], [-3.234, 3.46, 10.57], [-1.374, 1.615, 10.772], [-4.112, 4.723, 13.03], [0.072, 4.295, 12.676], [-2.523, 6.916, 13.4], [-1.134, 5.911, 14.802], [-3.945, 7.931, 14.77], [-5.206, 6.297, 15.47], [-2.395, 4.178, 15.331], [-3.838, 5.133, 16.738], [-1.252, 1.968, 13.954], [-0.794, 3.039, 17.34], [-2.231, 7.349, 17.306], [0.76, 5.289, 17.62], [2.138, 4.121, 18.929], [-0.67, 6.156, 19.104], [-1.887, 4.364, 19.528], [0.919, 2.345, 19.366]]}}], "notes_on_the_results": {"notes": ["at electron barriers under 0.02 eV the Fermi level is inside r²SCAN's own conduction band, whose electrons may hold the barrier up", "the search could add or remove atoms at the chemical potentials given, as if from a reservoir, and the interface energy includes what that gained; had the two crystals been their only source, with pure elements left over, the same cells would give 2.22 J/m², or less if those elements reacted in turn"]}, "run_times": ["structure search with the learned potential PET-MAD (107 atoms): 444 s on 16 vCPUs (Intel Xeon).", "r²SCAN relaxation in our DFT code (107 atoms): 92 s on 16 vCPUs (Intel Xeon).", "r²SCAN single point in our DFT code (107 atoms): 275 s on 16 vCPUs (Intel Xeon)."]}